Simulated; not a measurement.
{"formula": "UOSe", "space_group": "P4/nmm", "property": "surface energy and work function", "of": {"face": "(1 1 3)", "termination": "Se, with U at 0.97 Å beneath it as cut"}, "method": {"name": "r²SCAN on a slab", "program": "dft", "known_error": "In our r²SCAN tests on four faces of Fe and Ni, work functions were 0.25 to 1.0 eV too low, and Fe's mean surface energy matched measurement; other magnets' are untested."}, "notes": ["The slab was started in the crystal's magnetic order, and no other was tried at the face.", "Its f electrons can settle in other orbitals than the crystal's, which isn't checked directly. In our tests that moved a metal's surface energy by about 0.1 J/m², and made an oxide's far too high.", "The surface stress is rough: in our test on one face of a metal, it went from 0.8 to 1.9 N/m with the mesh and the thickness.", "The moments are sizes, for each element's outermost atoms, however deep those lie. Each is within a sphere whose radius is about 0.4 of its atom's shortest bond, so a change in that bond at the face changes the value by that alone.", "The cut isn't flat, but goes round some atoms.", "The cut breaks 13.2 U–Se (3.06 to 3.15 Å) and 6.6 U–O (2.35 Å) bonds per nm², for the two new faces together.", "The slab is bare and stoichiometric. A learned potential (PET-OMat) chose its cut and starting positions, from which r²SCAN relaxed it. A reconstruction may have been missed, and no other thickness was tried.", "The values leave out spin–orbit coupling.", "The remaining notes are on the crystal's structure and ground state.", "A partly filled 5f shell has several states in r²SCAN, and a calculation can end in one that is up to 0.1 eV per atom above the lowest, with another gap and another ranking of the magnetic orders.", "The ground state's moments on uranium are the spins alone, without the orbital moments that spin–orbit coupling brings. The real moments on uranium, and their order, may be quite different, or they may vanish.", "r²SCAN puts the filled 5f levels of uranium too high and the empty ones too low, which can close a gap, and then makes its magnetic order unreliable.", "Without a U, r²SCAN can turn an insulating oxide or halide with moments into a metal.", "r²SCAN can give a metal moments that are too large, or that the real one lacks, and can choose the wrong order."], "caution": "Some of these results are doubtful; see the notes after them.", "structure": {"origin_choice": 2, "cell": {"a": 3.936, "c": 6.982}, "sites": [["U", "2c", 0.25, 0.25, 0.1839], ["O", "2a", 0.75, 0.25, 0], ["Se", "2c", 0.25, 0.25, 0.6349]], "relaxed_in": "r²SCAN", "starting_structure": "a measured one from the Crystallography Open Database", "slab": {"atoms": 36, "thickness_A": 10.7, "surface_cell": {"a": 5.57, "b": 11.23, "gamma": 75.7}}}, "values": {"surface_energy_J_per_m2": 0.79, "work_function_eV": null, "tensile_surface_stress_averaged_over_directions_N_per_m": 0.3, "outer_atoms_move_out_from_slab_middle_A": {"Se": -0.14}, "moment_within_spheres_of_topmost_atoms_μB": {"U": 1.72}, "their_moment_within_spheres_in_the_crystal_μB": {"U": 1.73}}, "ground_state": {"method": "r²SCAN", "program": "dft", "energy_above_hull_meV_per_atom": 0, "magnetic_order": "ferromagnetic"}, "notes_on_the_results": {"notes": ["The crystal has next to no gap, but the slab has one of 0.31 eV, and its Fermi level is taken at the middle of that. So its levels are unreliable, and aren't given as values.", "The remaining notes are on the crystal's structure and ground state.", "Spin–orbit coupling takes the ground state's density of states at the Fermi level from 0.15 to 0.09 per eV per atom."]}, "run_times": {"this_property": ["The learned potential PET-OMat, screening and relaxations of candidate slabs, 3 runs (at most 96 atoms): from 48 s (1 face) to 3.4 min (12 faces) on 16 vCPUs, summing to 5.5 min.", "r²SCAN relaxation in a fixed cell, 3 runs (spin-polarised, cell with vacuum): from 14 s (12 atoms, 100 k-points, 4 steps) to 13 min (36 atoms, 28 k-points, 8 steps) on 16 vCPUs, summing to 18 min.", "r²SCAN single point, 6 runs (spin-polarised): from 22 s (12 atoms, 196 k-points, cell with vacuum) to 11 min (36 atoms, 50 k-points, cell with vacuum) on 16 vCPUs, summing to 24 min.", "r²SCAN single point with band energies, 2 runs (36 atoms, spin-polarised, cell with vacuum): 8.0 min (56 k-points, bands at 21 k-points) and 10 min (50 k-points, bands at 18 k-points) on 16 vCPUs (Intel Xeon).", "Together these used 17 vCPU-hours.", "These runs were for 3 cuts of its faces together."]}}